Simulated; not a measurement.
{"formula": "Co5Ni4Pt", "space_group": "P1", "property": "orbital make-up of the electronic states", "method": {"name": "r²SCAN, with Löwdin's projections of the states", "program": "our DFT code", "known_error": "In our tests on 61 crystals, our DFT code and VASP agreed within 0.05 eV on a centre and 1 point on a share nine times in ten, but another choice of orbitals often changes a share by 10 to 60% of itself, and typically moves a centre by 0.1 eV, or by 0.3 for an early metal's d and 0.7 for a metal's p."}, "notes": ["Our DFT code projects the states on free atoms' orbitals, made orthogonal by Löwdin's method, and our own script averages over energy, so counts and shares are approximate.", "A shell's centre is the mean energy of the middle 80% of its filled states, over all its element's atoms, and its marks are the means around their 10% and 90% points. Its count includes its share of the bonds, so a formally empty shell has one too.", "Energies are from the Fermi level, and states are counted down to −12 eV. A shell may have gaps between its marks, so its centre is a mean and needn't be a level. Weight in a distant band can pull a mark far out, and the centre too.", "Densities of states are of both spins, and are converged to about 5%, except beside narrow peaks and in dips. Those at the Fermi level are averaged over about 0.1 eV, so beside a steep edge they take in its tail.", "The rest of the states lies in shells that aren't named, such as most elements' outer s, or in no orbital, as between the atoms. Most metals' empty p shells aren't projected on, so their neighbours' counts and shares take in part of that weight.", "These states are calculated without spin–orbit coupling, which would split Pt 5d.", "The remaining notes are on the crystal's structure and ground state.", "r²SCAN puts the magnetic metals Cr, Fe and Co too low in energy beside many of their compounds, so one that has been made can seem unstable, most of all where that element is among its competing phases.", "r²SCAN can give a metal moments that are too large, or that the real one lacks, and can choose the wrong order."], "structure": {"cell": {"a": 4.341, "b": 4.353, "c": 6.636, "alpha": 103.17, "beta": 108.72, "gamma": 99.33}, "sites": [["Co", "1a", 0, 0, 0], ["Co", "1a", 0.0116, 0.511, 0.5222], ["Co", "1a", 0.415, 0.7086, 0.9049], ["Co", "1a", 0.6035, 0.2931, 0.1016], ["Co", "1a", 0.8014, 0.4031, 0.8044], ["Ni", "1a", 0.2091, 0.1067, 0.7094], ["Ni", "1a", 0.416, 0.2169, 0.4181], ["Ni", "1a", 0.6166, 0.8126, 0.616], ["Ni", "1a", 0.8159, 0.9244, 0.3159], ["Pt", "1a", 0.2098, 0.6075, 0.211]], "relaxed_in": "r²SCAN", "starting_structure": "a calculated one from the Alexandria database"}, "values": {"filled_shells": {"Co 3d": {"electrons_per_atom": 7.7, "centre_eV": -2.88, "lower_mark_eV": -5.1, "upper_mark_eV": -0.8}, "Ni 3d": {"electrons_per_atom": 8.8, "centre_eV": -2.31, "lower_mark_eV": -4.4, "upper_mark_eV": -0.8}, "Pt 5d": {"electrons_per_atom": 9.0, "centre_eV": -4.36, "lower_mark_eV": -6.1, "upper_mark_eV": -1.3}}, "states_at_the_fermi_level_per_eV_per_atom": 0.89, "mean_states_per_eV_per_atom_in_ranges_from_the_fermi_level": {"−1.5 to 0 eV": 1.36, "−0.3 to 0 eV": 0.92, "0 to 0.3 eV": 0.9, "0 to 1.5 eV": 0.96}, "shares_at_the_fermi_level_percent": {"Co 3d": 50, "Ni 3d": 35, "Pt 5d": 5, "the rest": 10}, "states_at_the_fermi_level_per_eV_per_atom_of_its_element": {"Co 3d": 0.88, "Ni 3d": 0.78, "Pt 5d": 0.46}}, "ground_state": {"method": "r²SCAN", "program": "our DFT code", "energy_above_hull_meV_per_atom": 45, "magnetic_order": "ferromagnetic"}, "notes_on_the_results": {"notes": ["Within 1.5 eV of the Fermi level the density of states, per eV and atom and averaged over about 0.1 eV, is highest (2.53) at −1.40 eV. Within 1.5 eV of the Fermi level it is lowest (0.35) at the upper end of that range."]}, "run_times": {"this_property": ["Our DFT code, r²SCAN single point with density of states (10 atoms, 486 k-points, 2,992-point k-mesh for the density of states, spin-polarised): 9.8 min on 16 vCPUs (Intel Xeon)."]}}